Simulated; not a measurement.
{"formula": "La2Mg5Ag5", "space_group": "Pmmm", "property": "Bader charges", "method": {"name": "r²SCAN, with Bader's analysis of the density", "program": "our DFT code", "known_error": "In our tests on over 100 crystals, our DFT code's and VASP's mean charges of an element differed by 0.01 e in the median, and by about 0.3 e at most, in perchlorates, where our DFT code's match a calculation with all the electrons."}, "notes": ["Sites are numbered by element in the order of the structure's list, and are given only where an element's atoms differ by 0.05 e or more.", "A Bader charge is not an oxidation state: in a salt it's usually smaller, and in an alloy it also counts how the atoms share the space.", "Our own script averages the atoms' charges, and gives any maximum of the density on a bond between two like atoms of a non-metal or metalloid to those atoms.", "Electrons between the atoms, as in an electride, count as an atom's unless the density has a maximum there."], "values": {"mean_charges_e": {"La": 1.35, "Mg": 1.2, "Ag": -1.74}, "charges_of_unlike_sites_e": {"Mg1": 1.1, "Mg2": 1.22, "Ag1": -1.3, "Ag2": -2.37, "Ag3": -1.33}, "mean_basin_volumes_Å3": {"La": 26.7, "Mg": 10.3, "Ag": 33.2}}, "structure": {"cell": {"a": 4.696, "b": 5.838, "c": 9.886}, "sites": [["La", "1a", 0, 0, 0], ["La", "1g", 0, 0.5, 0.5], ["Mg", "1d", 0.5, 0, 0.5], ["Mg", "4v", 0.5, 0.2509, 0.2399], ["Ag", "1f", 0.5, 0.5, 0], ["Ag", "2q", 0, 0, 0.3324], ["Ag", "2r", 0, 0.5, 0.1663]], "relaxed_in": "r²SCAN", "starting_structure": "a calculated one from the Alexandria database"}, "ground_state": {"method": "r²SCAN", "program": "our DFT code", "energy_above_hull_meV_per_atom": 7, "magnetic_order": "none"}, "run_times": {"this_property": ["Our DFT code, r²SCAN single point with Bader charges (12 atoms, 336 k-points): 13 s on 16 vCPUs (AMD EPYC)."]}}